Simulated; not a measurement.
{"material": "amorphous SiO₂/largely crystalline HfO₂ with an oxide layer of Ti", "family": "dipole layers between amorphous silica and largely crystalline hafnia", "design": {"dopant": "Ti", "codopant": null, "share": 50}, "added_cations_1e14_per_cm2": {"Ti": 7.26}, "method": "Learned potentials made this structure. NEP89 quenched the two films, and PET-MAD relaxed them, and then, with every mass set to 25 u, melted the middle of the stack at 5000 K, held it at 3200 K for 4.5 ps, cooled it to 1400 K in 9 ps and then to 100 K, and relaxed it. r²SCAN at 500 eV (PAW, Γ point, dipole correction) then relaxed it for up to 12 steps, towards 0.12 eV/Å. Atoms tagged 0 stayed where the potentials put them, and those tagged 2 moved as one body. The undoped stacks' and crystalline oxides' values were calculated beforehand in the DFT code, with the same PAW files. A threshold shift is the vacuum step of a blank, which is the same stack with a layer of HfO₂, less this stack's.", "check_against_measurements": "This method missed its check: for six elements, differences between mean shifts were 0.32 V off, where 0.25 was allowed and predicting no change gives 0.44. That supports a large change's direction, and not its size. The other quantities are unchecked. Measured with Ti alone, in other stacks: about +0.25 V for 1 nm of its oxide (Maeng et al., Applied Physics Letters 96, 082905, 2010).", "limits": "There is no silicon channel, gate metal or fixed charge, and the layer was put at the interface by hand. The potentials have no explicit long-range electrostatics. PET-MAD's energies favour large dipoles more than r²SCAN's do, so it probably exaggerates differences between layers. The slab's free faces can set its gap. The melt's height is fixed by an assumed volume for each oxide, which the added thickness mostly repeats.", "note": "This is one small glass. Its step scatters from glass to glass by 0.6 to 1.2 V, depending on the layer, so only the mean of many is a prediction. A state's shares are as the DFT code divides it among the atoms, and another division would give other shares.", "zero_of_the_shifts": "The blank only adds HfO₂ to HfO₂, which should shift nothing, yet its vacuum step lies 0.26 ± 0.05 V from that of the stack with no layer, for an unknown cause. So the zero of these shifts is unsure by about that much, and those from the blank were mostly more negative than the measured ones. This layer's mean shift is negative from the blank and positive from the stack with no layer, so the calculation doesn't show which way it moves a threshold.", "threshold_shift_of_all_cells_V": {"mean": -0.029, "standard_error": 0.062, "cells": 127, "mean_from_the_stack_with_no_layer": 0.234}, "r2SCAN": {"vacuum_step_hafnia_less_silica_eV": -1.547, "slab_gap_eV": 3.134, "highest_filled_state_shares": {"O": 0.94, "Si": 0.0, "Hf": 0.06, "Ti": 0.0}, "lowest_empty_state_shares": {"O": 0.21, "Si": 0.01, "Hf": 0.02, "Ti": 0.77}, "threshold_shift_V": 0.054, "largest_force_left_eV_per_angstrom": 0.115, "dopants": {"Ti": {"effective_coordination_number": 4.42, "oxygen_bond_angstrom": 1.865, "share_of_its_oxygens_on_Si": 0.39, "share_of_its_oxygens_on_Hf": 0.43}}, "Si_O_Si_bridges": 40, "oxygens_on_one_Si": 16, "O_O_bonds": 0}, "HSE06_on_that_structure": {"vacuum_step_hafnia_less_silica_eV": -1.607, "slab_gap_eV": 4.353}, "structure_from_the_learned_potentials": {"cell_angstrom": [10.5, 10.5, 29.0], "elements": "O Si Si O O Si Si O O Si O O Si O O O O O Si O O O O O O O O O Si O O Si O O O Si Si O O O Si O O O Si O O Si O O Si Si Si O Si O O O O Si O O Si Si Si O Si Si O O O O Hf Hf O Hf Hf O O O Hf Hf O O O O O O O O O O Hf O O O Hf Hf Hf O O O O O O Hf O Hf O O O O O O O O O Hf Hf Hf O O O Hf O O O Hf O O Hf Hf Hf O O Hf O O Hf O O Hf O Hf Ti O O Ti O O O O Ti O O O O O Ti O O Ti Ti Ti Ti O O O", "tags": "100010111110100100110000101010101110111100001000010111000110101000100110121112112212122212122221121221112221121211222221211111121211212222111122111111111111111111111111", "positions_angstrom": [[0.054, 0.17, 9.993], [2.773, 7.508, 6.191], [5.548, 6.995, 6.995], [3.584, 1.217, 7.936], [2.548, 1.406, 10.216], [3.217, 6.475, 8.701], [0.036, 4.276, 10.362], [10.476, 3.507, 15.607], [4.558, 10.222, 10.008], [4.196, 9.781, 11.555], [8.164, 2.552, 9.302], [2.497, 7.604, 7.79], [0.969, 1.399, 10.544], [8.548, 8.969, 6.033], [0.393, 4.509, 6.769], [7.534, 9.018, 15.222], [6.854, 7.806, 7.507], [10.115, 5.268, 9.132], [3.952, 1.124, 9.482], [2.549, 7.865, 14.503], [9.142, 8.653, 8.603], [6.147, 5.694, 6.233], [2.276, 0.732, 5.803], [8.913, 0.657, 7.57], [3.713, 5.977, 13.004], [10.33, 0.14, 5.425], [9.563, 6.044, 16.404], [8.212, 4.478, 7.476], [8.041, 10.395, 14.469], [4.796, 1.503, 5.653], [0.408, 2.767, 9.873], [2.027, 4.667, 6.723], [2.901, 6.824, 10.258], [5.85, 0.071, 12.158], [5.071, 2.201, 9.92], [0.05, 9.358, 9.023], [5.328, 3.781, 9.692], [2.631, 9.308, 11.179], [4.682, 8.393, 12.298], [1.195, 7.431, 12.23], [6.69, 4.342, 6.934], [7.545, 0.778, 5.309], [4.416, 7.71, 6.038], [2.776, 3.269, 6.313], [7.35, 0.486, 11.644], [5.593, 3.934, 8.076], [2.401, 5.958, 5.755], [9.656, 5.201, 7.585], [9.346, 6.672, 6.974], [7.589, 2.087, 11.828], [8.824, 0.057, 6.038], [1.105, 3.229, 16.702], [1.13, 7.391, 13.828], [0.724, 8.144, 9.807], [1.202, 10.078, 6.131], [2.55, 5.073, 8.211], [4.798, 6.534, 8.355], [0.662, 5.882, 14.144], [4.07, 4.507, 10.382], [6.364, 1.635, 6.066], [6.638, 4.235, 10.537], [6.475, 1.238, 7.649], [7.906, 3.255, 10.76], [3.366, 1.736, 6.42], [7.773, 1.135, 8.632], [0.888, 9.844, 7.721], [1.879, 7.95, 10.884], [8.456, 7.984, 7.299], [6.737, 3.186, 5.821], [0.939, 1.388, 12.177], [7.553, 0.196, 10.016], [1.851, 8.677, 5.537], [4.507, 2.98, 19.585], [4.529, 2.179, 23.265], [8.06, 4.872, 18.379], [8.019, 3.253, 19.597], [1.11, 8.608, 19.488], [2.778, 1.031, 23.689], [9.325, 0.351, 15.375], [2.853, 3.271, 12.872], [2.776, 10.096, 22.162], [6.282, 10.095, 22.16], [2.774, 2.051, 19.635], [4.529, 3.432, 21.683], [6.201, 7.26, 19.83], [6.281, 8.722, 23.63], [9.779, 8.721, 23.641], [8.04, 8.684, 21.678], [4.408, 7.004, 17.966], [2.777, 6.283, 23.69], [6.197, 9.879, 20.025], [4.529, 0.707, 21.874], [9.776, 4.841, 22.166], [8.028, 5.96, 21.87], [6.28, 1.03, 23.688], [9.785, 2.043, 19.852], [7.805, 8.435, 19.529], [4.528, 7.43, 23.262], [4.574, 3.144, 16.167], [1.021, 8.684, 21.678], [8.031, 3.434, 21.681], [9.932, 9.896, 20.009], [9.528, 7.41, 19.467], [6.295, 1.934, 19.917], [1.028, 0.711, 21.873], [2.775, 4.843, 22.168], [4.527, 5.957, 21.875], [1.089, 3.058, 19.662], [6.176, 4.486, 19.992], [6.28, 3.472, 23.636], [2.78, 9.735, 19.858], [8.031, 0.71, 21.87], [7.988, 9.928, 18.174], [1.157, 7.006, 18.124], [1.028, 3.432, 21.686], [2.774, 8.723, 23.63], [6.279, 6.282, 23.689], [8.031, 2.177, 23.263], [6.279, 4.844, 22.165], [6.119, 5.721, 18.317], [4.53, 8.682, 21.678], [2.608, 3.38, 16.192], [4.301, 4.404, 18.09], [0.538, 9.969, 15.615], [5.11, 1.876, 17.725], [0.54, 9.705, 17.641], [9.925, 4.562, 20.028], [8.03, 7.43, 23.261], [1.071, 4.406, 17.952], [9.774, 3.469, 23.64], [9.649, 0.634, 18.4], [4.505, 8.542, 19.483], [1.025, 7.43, 23.262], [2.671, 4.571, 20.077], [9.776, 6.278, 23.69], [9.779, 10.092, 22.163], [9.778, 1.026, 23.691], [1.026, 5.958, 21.874], [2.791, 5.895, 18.561], [7.957, 1.856, 18.058], [5.416, 9.538, 17.687], [9.891, 5.821, 18.346], [2.778, 3.472, 23.641], [1.028, 2.177, 23.268], [9.758, 5.08, 14.961], [0.106, 8.468, 14.462], [1.601, 0.883, 14.844], [6.426, 0.686, 18.476], [0.665, 1.971, 17.649], [6.24, 4.554, 16.567], [7.125, 7.353, 17.464], [3.629, 0.362, 12.74], [4.231, 7.532, 13.825], [6.794, 0.92, 14.669], [5.22, 3.968, 14.386], [5.61, 6.881, 15.049], [4.163, 1.588, 14.936], [4.862, 9.265, 14.925], [5.13, 0.357, 14.104], [9.175, 4.117, 11.247], [8.095, 4.976, 14.218], [2.341, 1.584, 13.332], [6.403, 5.151, 14.867], [2.981, 4.758, 11.844], [6.183, 8.437, 16.264], [8.298, 10.292, 12.834], [1.254, 4.84, 11.236], [2.842, 7.291, 19.955]]}, "structure_after_r2SCAN": {"cell_angstrom": [10.5, 10.5, 29.0], "elements": "O Si Si O O Si Si O O Si O O Si O O O O O Si O O O O O O O O O Si O O Si O O O Si Si O O O Si O O O Si O O Si O O Si Si Si O Si O O O O Si O O Si Si Si O Si Si O O O O Hf Hf O Hf Hf O O O Hf Hf O O O O O O O O O O Hf O O O Hf Hf Hf O O O O O O Hf O Hf O O O O O O O O O Hf Hf Hf O O O Hf O O O Hf O O Hf Hf Hf O O Hf O O Hf O O Hf O Hf Ti O O Ti O O O O Ti O O O O O Ti O O Ti Ti Ti Ti O O O", "tags": "100010111110100100110000101010101110111100001000010111000110101000100110121112112212122212122221121221112221121211222221211111121211212222111122111111111111111111111111", "positions_angstrom": [[0.062, 0.158, 9.997], [2.773, 7.508, 6.191], [5.548, 6.995, 6.995], [3.584, 1.217, 7.936], [2.558, 1.401, 10.205], [3.217, 6.475, 8.701], [0.038, 4.251, 10.327], [10.324, 3.362, 15.171], [4.571, 10.212, 9.942], [4.147, 9.72, 11.443], [8.167, 2.549, 9.298], [2.497, 7.604, 7.79], [0.977, 1.401, 10.514], [8.548, 8.969, 6.033], [0.393, 4.509, 6.769], [7.496, 8.904, 14.95], [6.854, 7.806, 7.507], [10.115, 5.268, 9.132], [3.961, 1.135, 9.47], [2.282, 8.074, 14.479], [9.142, 8.653, 8.603], [6.147, 5.694, 6.233], [2.276, 0.732, 5.803], [8.913, 0.657, 7.57], [3.482, 6.065, 13.052], [10.33, 0.14, 5.425], [9.259, 5.83, 16.036], [8.212, 4.478, 7.476], [8.11, 10.316, 14.386], [4.796, 1.503, 5.653], [0.428, 2.759, 9.812], [2.027, 4.667, 6.723], [2.891, 6.805, 10.256], [5.926, -0.013, 12.109], [5.065, 2.214, 9.936], [0.05, 9.358, 9.023], [5.34, 3.791, 9.692], [2.585, 9.297, 11.064], [4.612, 8.336, 12.189], [1.142, 7.431, 12.155], [6.69, 4.342, 6.934], [7.545, 0.778, 5.309], [4.416, 7.71, 6.038], [2.776, 3.269, 6.313], [7.407, 0.461, 11.607], [5.593, 3.934, 8.076], [2.401, 5.958, 5.755], [9.656, 5.201, 7.585], [9.346, 6.672, 6.974], [7.578, 2.066, 11.812], [8.824, 0.057, 6.038], [0.954, 3.12, 16.284], [0.96, 7.369, 13.732], [0.698, 8.097, 9.745], [1.202, 10.078, 6.131], [2.55, 5.073, 8.211], [4.798, 6.534, 8.355], [0.631, 5.835, 14.055], [4.107, 4.561, 10.379], [6.364, 1.635, 6.066], [6.656, 4.234, 10.535], [6.475, 1.238, 7.649], [7.909, 3.241, 10.758], [3.366, 1.736, 6.42], [7.773, 1.135, 8.632], [0.888, 9.844, 7.721], [1.842, 7.923, 10.821], [8.456, 7.984, 7.299], [6.737, 3.186, 5.821], [0.932, 1.404, 12.137], [7.59, 0.179, 9.988], [1.851, 8.677, 5.537], [4.305, 2.885, 19.19], [4.323, 2.047, 22.858], [7.853, 4.771, 18.062], [7.841, 3.112, 19.198], [0.902, 8.475, 19.11], [2.572, 0.899, 23.282], [9.377, 0.175, 15.38], [2.856, 3.276, 12.742], [2.57, 9.965, 21.754], [6.076, 9.963, 21.752], [2.595, 1.938, 19.243], [4.323, 3.3, 21.276], [6.006, 7.16, 19.486], [6.075, 8.59, 23.222], [9.573, 8.59, 23.234], [7.834, 8.552, 21.271], [4.233, 6.917, 17.586], [2.571, 6.152, 23.283], [6.021, 9.773, 19.636], [4.323, 0.576, 21.467], [9.57, 4.71, 21.758], [7.822, 5.828, 21.463], [6.074, 0.898, 23.281], [9.595, 1.908, 19.381], [7.632, 8.345, 19.122], [4.322, 7.298, 22.854], [4.453, 3.187, 15.828], [0.815, 8.552, 21.271], [7.825, 3.302, 21.274], [9.681, 9.769, 19.566], [9.34, 7.28, 19.092], [6.106, 1.822, 19.54], [0.822, 0.579, 21.465], [2.569, 4.711, 21.761], [4.321, 5.825, 21.468], [0.9, 2.931, 19.237], [5.952, 4.366, 19.605], [6.074, 3.34, 23.229], [2.589, 9.614, 19.506], [7.825, 0.579, 21.462], [7.772, 9.827, 17.733], [0.942, 6.889, 17.719], [0.822, 3.301, 21.278], [2.568, 8.591, 23.222], [6.073, 6.15, 23.281], [7.825, 2.046, 22.856], [6.073, 4.712, 21.758], [5.938, 5.647, 17.998], [4.324, 8.55, 21.271], [2.46, 3.318, 15.773], [4.124, 4.333, 17.687], [0.678, 9.748, 15.366], [4.943, 1.844, 17.338], [0.507, 9.591, 17.352], [9.754, 4.426, 19.618], [7.824, 7.298, 22.854], [0.881, 4.298, 17.523], [9.568, 3.338, 23.232], [9.466, 0.508, 17.9], [4.306, 8.44, 19.108], [0.819, 7.299, 22.855], [2.477, 4.46, 19.653], [9.57, 6.146, 23.283], [9.573, 9.96, 21.756], [9.572, 0.895, 23.283], [0.82, 5.826, 21.467], [2.595, 5.802, 18.143], [7.752, 1.757, 17.643], [5.223, 9.459, 17.356], [9.692, 5.695, 17.968], [2.572, 3.341, 23.234], [0.822, 2.045, 22.86], [9.605, 4.952, 14.575], [-0.19, 8.376, 14.248], [1.617, 0.786, 14.684], [6.231, 0.609, 18.092], [0.537, 1.87, 17.249], [6.121, 4.536, 16.207], [7.02, 7.284, 17.203], [3.652, 0.333, 12.591], [4.054, 7.624, 13.756], [6.853, 0.847, 14.608], [5.128, 4.0, 14.023], [5.496, 6.901, 14.819], [4.149, 1.606, 14.632], [4.773, 9.286, 14.742], [5.198, 0.351, 13.934], [9.204, 4.067, 11.244], [7.956, 4.926, 13.776], [2.392, 1.568, 13.235], [6.309, 5.168, 14.52], [2.955, 4.788, 11.806], [6.125, 8.404, 16.01], [8.404, 10.298, 12.76], [1.24, 4.847, 11.198], [2.638, 7.171, 19.545]]}, "run_times": ["melt and quench of 2 cells with the learned potential PET-MAD, 64 runs (168 atoms): 2,288 to 5,323 s each on 4 vCPUs (AMD EPYC, Intel Xeon).", "r²SCAN relaxation, 128 runs (168 atoms): 71 to 881 s each on 16 vCPUs (AMD EPYC, Intel Xeon).", "HSE06 single point, 4 runs (168 atoms): 429 to 846 s each on 16 vCPUs (AMD EPYC, Intel Xeon)."]}